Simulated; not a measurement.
{"formula": "HgBeTe2", "space_group": "I-42d", "property": "surface energy and band edges", "of": {"face": "(1 1 0)", "termination": "Te, with HgBe at 0.23 Å beneath it as cut"}, "method": {"name": "r²SCAN+rVV10 on a slab, with HSE06 for the band edges that are marked so", "program": "dft", "known_error": "In our tests on ten faces, ionisation energies were on average 0.4 eV off in HSE06 and 0.8 in r²SCAN, and up to 1.1 and 1.7 too low (MgO), and seven faces' affinities 0.3 and 0.4 eV off on average, and up to 0.9 and 1.2; the surface energy is untested."}, "notes": ["The cut breaks 3.9 Be–Te (2.45 Å) and 3.9 Hg–Te (2.82 Å) bonds per nm², for the two new faces together.", "The slab is bare and stoichiometric. A learned potential (PET-OMat) chose its cut and starting positions, from which r²SCAN+rVV10 relaxed it, with its middle held. A reconstruction may have been missed.", "The remaining notes are on the crystal's structure and ground state.", "The gap in r²SCAN+rVV10 is typically 20 to 30% too narrow, by our tests.", "With spin–orbit coupling a gap in r²SCAN+rVV10 is usually too narrow, so it needn't be nearer the real one than the gap without."], "structure": {"cell": {"a": 6.127, "c": 11.804}, "sites": [["Hg", "4a", 0, 0, 0], ["Be", "4b", 0, 0, 0.5], ["Te", "8d", 0.3021, 0.25, 0.125]], "relaxed_in": "r²SCAN+rVV10", "starting_structure": "a calculated one from the Alexandria database", "slab": {"atoms": 40, "thickness_A": 21.7, "surface_cell": {"a": 7.32, "b": 7.32, "gamma": 107.4}}}, "values": {"surface_energy_J_per_m2": 0.39, "ionisation_energy_eV": 5.25, "electron_affinity_eV": 3.79, "ionisation_energy_hse06_eV": 5.46, "electron_affinity_hse06_eV": 3.55, "gap_at_face_eV": 1.45, "tensile_surface_stress_averaged_over_directions_N_per_m": 0.4, "outer_atoms_move_out_from_slab_middle_A": {"Te": 0.19}}, "ground_state": {"method": "r²SCAN+rVV10", "program": "dft", "energy_above_hull_meV_per_atom": 13, "magnetic_order": "none"}, "notes_on_the_results": {"notes": ["The values leave out spin–orbit coupling, which takes the crystal's gap from 1.45 to 1.18 eV, and can move both band edges."]}, "run_times": {"this_property": ["The learned potential PET-OMat, first guess at the structure, which DFT may not use (8 atoms): 8 s on 4 vCPUs (AMD EPYC).", "The learned potential PET-OMat, screening and relaxations of candidate slabs, 3 runs (at most 128 atoms): from 49 s (1 face) to 4.9 min (13 faces) on 16 vCPUs, summing to 7.1 min.", "r²SCAN+rVV10 relaxation in a fixed cell (24 atoms, 9 k-points, cell with vacuum, 4 steps): 1.8 min on 4 vCPUs (Intel Xeon Platinum 8259CL).", "r²SCAN+rVV10 relaxation in a fixed cell, 9 runs (cell with vacuum): from 33 s (40 atoms, 3 k-points, 5 steps) to 2.4 min (64 atoms, 8 k-points, 6 steps) on 16 vCPUs (AMD EPYC), summing to 13 min.", "r²SCAN+rVV10 single point, 8 runs: from 6 s (8 atoms, 54 k-points) to 92 s (24 atoms, 9 k-points, cell with vacuum) on 4 vCPUs, summing to 5.9 min.", "r²SCAN+rVV10 single point, 19 runs: from 22 s (48 atoms, 4 k-points, cell with vacuum) to 5.3 min (64 atoms, 40 k-points, cell with vacuum) on 16 vCPUs (AMD EPYC), summing to 28 min.", "r²SCAN+rVV10 single point with band energies, 5 runs (cell with vacuum): from 82 s (40 atoms, 9 k-points, bands at 20 k-points) to 3.1 min (64 atoms, 12 k-points, bands at 17 k-points) on 16 vCPUs (AMD EPYC), summing to 12 min.", "r²SCAN+rVV10 single point with band energies, 2 runs (8 atoms, bands at 1 k-point): 9 s (32 k-points) and 10 s (75 k-points) on 4 vCPUs (AMD EPYC).", "HSE06 single point with band energies (8 atoms, 75 k-points, bands at 3 k-points): 37 s on 16 vCPUs (AMD EPYC).", "HSE06 single point, 2 runs (cell with vacuum): 7.3 min (24 atoms, 4 k-points) and 28 min (40 atoms, 2 k-points) on 16 vCPUs (AMD EPYC).", "HSE06 single point, 3 runs (48 atoms, cell with vacuum): from 11 min (2 k-points) to 34 min (6 k-points) on 32 vCPUs (AMD EPYC), summing to 71 min.", "Together these used 64 vCPU-hours.", "These runs were for 6 cuts of its faces together."]}}